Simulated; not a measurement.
{"formula": "Mg2ScHf3N6", "space_group": "C2/m", "property": "relaxed structure and formation energy", "method": {"name": "r²SCAN", "program": "dft", "known_error": "On compounds other than oxides and halides in our tests, it missed measured formation enthalpies by 0.06 eV per atom and volumes by 1.6% on average. Its competing phases and elements may have used any of our builds. Put on one zero, their energies agreed within 0.13 meV per atom in nine of ten, but about one magnetic run in fifty ended in another state."}, "notes": ["A learned potential took the relaxation's first steps, and DFT finished it. No distortion of lower symmetry was looked for, except any that an order of spins or orbitals brings, so the crystal may be unstable against one.", "The values with spin–orbit coupling rest on a further run, with no atom moved. All the others leave it out.", "The hull is built from a list of measured and predicted phases of these elements, in the same method. Most of those were relaxed by a learned potential and then loosely by DFT, which in a few left the potential's cell as it was.", "In our tests the cohesive energies of 22 transition metals missed by 0.4 eV per atom on average, and a compound carries its elements' errors in proportion.", "The states at the Fermi level are averaged over about 0.1 eV.", "A label such as Hf1 counts that element's sites, in the structure's order.", "Our list of phases has no other structure of this formula, so none was compared."], "structure": {"cell": {"a": 13.803, "b": 3.178, "c": 6.331, "beta": 103.01}, "sites": [["Mg", "4i", 0.332, 0, 0.6636], ["Sc", "2a", 0, 0, 0], ["Hf", "2c", 0, 0, 0.5], ["Hf", "4i", 0.3316, 0, 0.1698], ["N", "4i", 0.1647, 0, 0.5888], ["N", "4i", 0.1682, 0, 0.0768], ["N", "4i", 0.4981, 0, 0.2529]], "relaxed_in": "r²SCAN", "before_relaxation": {"source": "a calculated one from the Alexandria database", "space_group": "C2/m", "cell": {"a": 13.86, "b": 3.191, "c": 6.357, "beta": 103}, "sites": [["Mg", "4i", 0.3321, 0, 0.6638], ["Sc", "2a", 0, 0, 0], ["Hf", "2c", 0, 0, 0.5], ["Hf", "4i", 0.3316, 0, 0.1695], ["N", "4i", 0.1644, 0, 0.5892], ["N", "4i", 0.1683, 0, 0.0765], ["N", "4i", 0.498, 0, 0.2533]]}}, "values": {"formation_energy_eV_per_atom": -1.811, "energy_above_hull_meV_per_atom": 14, "cohesive_energy_eV_per_atom": 6.42, "band_gap_eV": 0.0, "states_at_fermi_level_per_eV_per_atom": 0.11, "unenhanced_sommerfeld_coefficient_mJ_per_K2_per_mol_of_atoms": 0.27, "density_g_per_cm3": 8.75, "volume_Å3_per_atom": 11.27, "magnetic_order": "none", "formation_energy_with_spin_orbit_eV_per_atom": -1.81, "band_gap_with_spin_orbit_eV": 0.0, "states_at_fermi_level_with_spin_orbit_per_eV_per_atom": 0.11, "dimensions_of_bonding": 3, "is_polar": false, "nearest_neighbours_Å": {"Hf–N": 2.2, "Mg–N": 2.25, "Sc–N": 2.26}, "neighbours": {"Mg": "6 N at 2.25 to 2.29 Å [MgN₆ octahedron]", "Sc": "6 N at 2.26 Å, 6 Hf (2 at 3.17 and 4 at 3.20 Å), 2 Sc at 3.18 Å and 4 Mg at 3.20 Å [ScN₆ octahedron]", "Hf1 and Hf2": "6 N at 2.20 to 2.24 Å, 2 Sc at 3.17 to 3.20 Å, 4 Mg at 3.12 to 3.21 Å and 6 Hf at 3.17 to 3.18 Å [HfN₆ octahedron]", "N1": "3 Hf (2 at 2.20 and 1 at 2.22 Å) and 3 Mg (1 at 2.25 and 2 at 2.26 Å)", "N2": "3 Hf (1 at 2.20 and 2 at 2.23 Å), 1 Sc at 2.26 Å and 2 Mg at 2.29 Å", "N3": "3 Hf (2 at 2.23 and 1 at 2.24 Å), 2 Sc at 2.26 Å and 1 Mg at 2.28 Å"}, "shortest_distances_of_other_pairs_Å": {"Mg–Mg": 3.14}, "lowest_mixture_of_other_formulas": [{"formula": "MgHfN2", "space_group": "I4_1/amd", "share_of_atoms": 0.6, "formation_energy_eV_per_atom": -1.68, "structure_is_by_analogy": true}, {"formula": "Sc5Hf3N8", "space_group": "R-3m", "share_of_atoms": 0.267, "formation_energy_eV_per_atom": -2.153, "structure_is_from": "Alexandria"}, {"formula": "MgHf3N4", "space_group": "Pm-3m", "share_of_atoms": 0.133, "formation_energy_eV_per_atom": -1.826, "structure_is_from": "Alexandria"}], "energy_above_that_mixture_meV_per_atom": 14}, "notes_on_the_results": {"notes": ["Through its 6 N, Mg shares edges with 4 Mg, 2 Sc and 6 Hf, and corners with 6 Hf. Through its 6 N, Sc shares edges with 4 Mg, 2 Sc and 6 Hf, and corners with 6 Hf. Through its 6 N, Hf1 shares edges with 4 Mg, 2 Sc and 6 Hf, and corners with 2 Mg and 4 Sc. Through its 6 N, Hf2 shares edges with 4 Mg, 2 Sc and 6 Hf, and corners with 5 Mg and 1 Sc.", "The formation energy is relative to hcp Mg, hcp Sc (ferromagnetic in r²SCAN, unlike the real metal; the moments lower that metal by about 40 meV per Sc atom), hcp Hf and N₂ molecules.", "No lower state came from starting with parallel spins.", "Its Fermi level lies about 1.5 eV above a gap of about 0.6 eV, with 1 electron between them for every 12 atoms."]}, "run_times": {"relaxation_and_ground_state": ["The learned potential PET-MAD, first guess at the structure, which DFT may not use (12 atoms): 14 s on 4 vCPUs (AMD EPYC).", "r²SCAN single point, 2 runs (12 atoms): 12 s (270 k-points, light settings) and 18 s (80 k-points, spin-polarised) on 4 vCPUs (AMD EPYC).", "r²SCAN single point, 3 runs (12 atoms): from 8 s (270 k-points, spin-polarised, light settings) to 14 s (756 k-points) on 16 vCPUs (AMD EPYC), summing to 32 s.", "r²SCAN relaxation (12 atoms, 288 k-points, 5 steps): 13 s on 16 vCPUs (AMD EPYC).", "r²SCAN single point with band energies (12 atoms, 384 k-points, bands at 477 k-points): 17 s on 16 vCPUs (AMD EPYC).", "r²SCAN single point with density of states (12 atoms, 162 k-points, 1,296-point k-mesh for the density of states): 11 s on 16 vCPUs (AMD EPYC).", "r²SCAN+SOC single point with density of states (12 atoms, 162 k-points, 1,296-point k-mesh for the density of states): 46 s on 16 vCPUs (AMD EPYC).", "Together these used 35 vCPU-minutes."]}}